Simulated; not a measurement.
{"formula": "BaBeNpS4", "space_group": "P2_1/m", "property": "Bader charges", "method": {"name": "r²SCAN, with Bader's analysis of the density", "program": "our DFT code", "known_error": "In our tests on over 100 crystals, our DFT code's and VASP's mean charges of an element differed by 0.01 e in the median, and by about 0.3 e at most, in perchlorates, where our DFT code's match a calculation with all the electrons."}, "notes": ["Sites are numbered by element in the order of the structure's list, and are given only where an element's atoms differ by 0.05 e or more.", "A Bader charge is not an oxidation state: in a salt it's usually smaller, and in an alloy it also counts how the atoms share the space.", "Our own script averages the atoms' charges, and gives any maximum of the density on a bond between two like atoms of a non-metal or metalloid to those atoms.", "The values leave out spin–orbit coupling.", "The remaining notes are on the crystal's structure and ground state.", "A partly filled 5f shell has several states in r²SCAN, and a calculation can end in one that is up to 0.1 eV per atom above the lowest, with another gap and another ranking of the magnetic orders.", "The ground state's moments on neptunium are the spins alone, without the orbital moments that spin–orbit coupling brings. The real moments on neptunium, and their order, may be quite different, or they may vanish.", "r²SCAN puts the filled 5f levels of neptunium too high and the empty ones too low, so the real gap may be much wider than r²SCAN's.", "r²SCAN can choose the wrong magnetic order, or give one to a crystal that really has none."], "caution": "The crystal's structure or ground state is in some doubt; see the notes after the results.", "structure": {"cell": {"a": 6.213, "b": 6.404, "c": 8.466, "beta": 108.72}, "sites": [["Ba", "2e", 0.2383, 0.25, 0.4354], ["Be", "2e", 0.7189, 0.25, 0.8231], ["Np", "2e", 0.2679, 0.25, 0.9441], ["S", "2e", 0.9029, 0.25, 0.653], ["S", "2e", 0.9262, 0.25, 0.0711], ["S", "4f", 0.493, 0.5024, 0.784]], "relaxed_in": "r²SCAN", "starting_structure": "a calculated one from the Alexandria database"}, "values": {"mean_charges_e": {"Ba": 1.53, "Be": 1.67, "Np": 2.08, "S": -1.32}, "charges_of_unlike_sites_e": {"S1": -1.4, "S2": -1.28, "S3": -1.3}, "mean_basin_volumes_Å3": {"Ba": 26.5, "Be": 1.9, "Np": 19.0, "S": 28.0}}, "ground_state": {"method": "r²SCAN", "program": "our DFT code", "energy_above_hull_meV_per_atom": 74, "magnetic_order": "ferromagnetic", "kind_of_order_is_decided_in_this_method": false}, "notes_on_the_results": {"notes": ["The remaining notes are on the crystal's structure and ground state.", "The magnetic order is undecided, since the states that were compared may fill their orbitals differently."]}, "run_times": {"this_property": ["Our DFT code, r²SCAN single point with Bader charges (14 atoms, 120 k-points, spin-polarised): 3.2 min on 16 vCPUs (Intel Xeon)."]}}